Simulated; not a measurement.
{"formula": "CsLiMoO4", "space_group": "F-43m", "property": "phonon spectrum", "method": {"name": "harmonic phonons by finite displacements in r²SCAN", "program": "Our DFT code for the forces and phonopy 4.13 for the interpolation, with our own scripts for the force constants and sums", "known_error": "In our tests of r²SCAN, 11 of 136 crystals with a measured structure had an imaginary mode, and in 7 crystals whose lowest mode was at 20i to 73i cm⁻¹, VASP's lay within 9 cm⁻¹ of it."}, "notes": ["The force constants are from frozen waves at 8 distinct wavevectors, on a superlattice that is at least 23 Å across.", "The LO–TO splitting is from Born charges and ε∞ found by perturbation theory in our DFT code with r²SCAN.", "The zone's boundary is listed only where a wave doubles the cell.", "The dispersion's lines are in the reciprocal axes of the conventional cell, and run from Γ up to the wave that doubles the primitive cell. A point with * is interpolated, which is least sure for the lowest branches, and can make a real mode imaginary. At ζ = 0 the longitudinal modes have their shift for that direction.", "A negative frequency is an imaginary one.", "The remaining notes are on the crystal's structure and ground state.", "A real form can lie above another if it is made at high pressure or temperature. DFT can also misrank two forms, as r²SCAN puts rutile above anatase, and hcp Co above bcc.", "In a wide-gap oxide of Ti, V, Nb, Ta, Mo or W, the gap in r²SCAN is typically 0 to 15% below the measured edge of absorption, by our tests."], "caution": "Some of these results are doubtful; see the notes after them.", "values": {"has_imaginary_modes": true, "most_imaginary_frequency_cm-1": -72, "most_imaginary_at": "L", "highest_frequency_cm-1": 968, "optical_frequencies_at_gamma_cm-1": [-72, -72, -72, 47, 47, 47, 305, 305, 335, 335, 335, 475, 475, 475, 867, 867, 867, 962], "frequencies_at_zone_boundary_cm-1": {"L": [-72, -24, -24, 36, 36, 50, 107, 107, 129, 290, 290, 324, 324, 330, 478, 478, 491, 869, 869, 942, 967], "X": [-46, -46, 34, 34, 39, 99, 113, 113, 123, 284, 304, 304, 313, 343, 480, 480, 486, 870, 870, 941, 968]}, "dispersion_cm-1": {"(ζ, 0, 0)": {"ζ = 0": [-72, -72, -72, 0, 0, 0, 47, 47, 71, 305, 305, 335, 335, 345, 475, 475, 501, 867, 867, 940, 962], "ζ = 1/4*": [-65, -65, -57, 25, 25, 33, 49, 49, 75, 302, 305, 331, 331, 345, 475, 475, 499, 868, 868, 940, 963], "ζ = 1/2": [-53, -53, 36, 36, 42, 44, 72, 72, 94, 296, 307, 320, 320, 346, 478, 478, 494, 869, 869, 941, 965], "ζ = 3/4*": [-47, -47, 35, 35, 41, 85, 101, 101, 115, 288, 309, 309, 311, 344, 480, 480, 489, 870, 870, 941, 967], "ζ = 1": [-46, -46, 34, 34, 39, 99, 113, 113, 123, 284, 304, 304, 313, 343, 480, 480, 486, 870, 870, 941, 968]}, "(ζ, ζ, 0)": {"ζ = 0": [-72, -72, -72, 0, 0, 0, 47, 47, 71, 305, 305, 335, 335, 345, 475, 475, 501, 867, 867, 940, 962], "ζ = 1/4*": [-65, -54, -33, 21, 30, 47, 49, 54, 87, 301, 303, 329, 330, 341, 476, 476, 498, 868, 869, 941, 963], "ζ = 1/2": [-54, 31, 36, 43, 53, 69, 77, 84, 117, 295, 297, 320, 324, 330, 478, 479, 489, 869, 873, 941, 966], "ζ = 3/4*": [-48, 33, 34, 38, 72, 88, 100, 107, 112, 289, 306, 308, 313, 335, 479, 479, 485, 870, 873, 941, 968], "ζ = 1": [-46, -46, 34, 34, 39, 99, 113, 113, 123, 284, 304, 304, 313, 343, 480, 480, 486, 870, 870, 941, 968]}, "(ζ, ζ, ζ)": {"ζ = 0": [-72, -72, -72, 0, 0, 0, 47, 47, 71, 305, 305, 335, 335, 345, 475, 475, 501, 867, 867, 940, 962], "ζ = 1/8*": [-72, -61, -61, 18, 18, 34, 48, 48, 76, 304, 304, 333, 333, 343, 475, 475, 500, 868, 868, 940, 962], "ζ = 1/4": [-72, -38, -38, 34, 34, 49, 65, 65, 96, 300, 300, 328, 328, 338, 476, 476, 496, 868, 868, 941, 964], "ζ = 3/8*": [-72, -27, -27, 36, 36, 50, 95, 95, 120, 293, 293, 325, 325, 333, 477, 477, 492, 869, 869, 942, 966], "ζ = 11/24*": [-72, -24, -24, 36, 36, 50, 106, 106, 128, 290, 290, 324, 324, 330, 477, 477, 491, 869, 869, 942, 967], "ζ = 1/2": [-72, -24, -24, 36, 36, 50, 107, 107, 129, 290, 290, 324, 324, 330, 478, 478, 491, 869, 869, 942, 967]}}, "density_of_states": {"bin_width_cm-1": 50, "percent_of_modes": [17, 11, 8, 0, 0, 6, 18, 0, 0, 14, 0, 0, 0, 0, 0, 0, 0, 10, 5, 5], "percent_imaginary": 7.3}, "mean_frequency_cm-1": null, "zero_point_energy_meV_per_atom": null, "vibrational_entropy_J_per_K_mol_atoms": null, "isochoric_heat_capacity_J_per_K_mol_atoms": null}, "measured": ["Measured: highest zone-centre phonon 925 cm⁻¹ (single crystal, stimulated Raman scattering)."], "structure": {"cell": {"a": 8.415}, "sites": [["Cs", "4a", 0, 0, 0], ["Li", "4c", 0.25, 0.25, 0.25], ["Mo", "4b", 0.5, 0.5, 0.5], ["O", "16e", 0.379, 0.379, 0.379]], "relaxed_in": "r²SCAN", "starting_structure": "a calculated one from the Materials Project"}, "ground_state": {"method": "r²SCAN", "program": "our DFT code", "energy_above_hull_meV_per_atom": 7, "magnetic_order": "none"}, "notes_on_the_results": {"notes": ["There are imaginary modes at 7 of the 8 wavevectors that were calculated. The lowest calculated mode is 72i cm⁻¹ at L. It has 100% of its kinetic energy on O, and moves the atoms mostly across the wavevector. O moves furthest. So the crystal would distort at 0 K, unless zero-point motion prevents it. Heat can make such a structure stable, which harmonic phonons can't show.", "The optical frequencies at Γ are without the shift of the longitudinal modes, which takes none above the highest.", "The sums over the modes don't count as values, since they need every mode to be real. With every imaginary mode, which is 7.3% of all, taken as a real one of the same size, the sums over the zone give a mean frequency of 343 cm⁻¹, a zero-point energy of 63.8 meV per atom, and at 298 K an entropy of 30.9 and a heat capacity of 19.0 J/(K·mol of atoms). The lowest gap in the spectrum runs from 129 to 284 cm⁻¹.", "The remaining notes are on the crystal's structure and ground state.", "The crystal lies 7 meV per atom above another structure of this formula, one from OQMD in space group Cc."]}, "run_times": {"this_property": ["Our DFT code, r²SCAN single point, 48 runs: from 8 s (7 atoms, 4×4×4 k-mesh) to 53 s (28 atoms, 16 k-points) on 4 vCPUs (Intel Xeon), summing to 27 min.", "Our DFT code, r²SCAN DFPT permittivity and Born charges with their ground state (7 atoms, 4×4×4 k-mesh, further k-points of its own for the field's response): 15 s on 4 vCPUs (Intel Xeon).", "phonopy, phonon spectrum and thermal properties from given force constants (7 atoms): 2 s on 4 vCPUs (AMD EPYC).", "phonopy, phonon density of states from given force constants (7 atoms): 3 s on 4 vCPUs (AMD EPYC).", "phonopy, phonon dispersion from given force constants (7 atoms): 3 s on 4 vCPUs (AMD EPYC).", "Together these used 1.8 vCPU-hours."]}}